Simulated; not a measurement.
{"material": "amorphous Al₀.₆Ca₀.₄O₀.₇₉N₀.₃₄ on Si", "family": "amorphous insulators on silicon, germanium and other cubic channels", "design": {"channel": "Si", "host": "Al", "guest": "Ca", "share": 0.4, "nitrogen": 0.3}, "what": "one cell of amorphous Al₀.₆Ca₀.₄O₀.₇₉N₀.₃₄", "formula": "Al36Ca24N20O48", "method": "Quenched from the melt with the learned potential PET-MAD, which also gave the vibrations, and relaxed with its cell in r²SCAN (our DFT code). The gap with vibrations is from one snapshot, so its difference from the gap at rest is noisy. A gap is at Γ. It passes over one filled level for every 20 anions, and up to as many empty ones that are spread over fewer than ten atoms. Our DFT code is version 0.2.0, and VASP is version 6.6.1, in our patched build r10. PET-MAD gives forces in two ways, as the gradient of its energy and by a quicker direct prediction, which needn't agree with it. This cell was quenched with the gradient, and the glasses in the method's own check against measurements with the direct forces. The optical permittivity is from r²SCAN in VASP.", "check_against_measurements": {"summary": "This method failed its check, against internal photoemission from one group on 12 channels and photoemission from seven groups on silicon. Between channels, a change in the insulator's conduction edge over the channel's valence edge was 0.68 eV off (root mean square), where 0.5 was allowed and predicting no change gives 0.70. A change of insulator was 0.69 eV off for electrons, against 0.64, and 0.87 for holes, against 0.92. Without silica, both were about twice as far off as predicting no change. Against internal photoemission, the conduction edges of insulators other than silica lay 0.5 eV too low on silicon, on average, and 0.5 eV too high on germanium. Barriers for holes were 0.7 eV too high on average, and Al₂O₃'s and HfO₂'s on silicon 0.9 to 2.3 eV too high. Nine of the alloy channels weren't compared, SiGe among them. The channel's gap, which the barrier for electrons subtracts, is unchecked, as are the density, the permittivity and the bonds.", "properties": {}}, "caveats": ["By our own rule, a cell is partly crystallised if its cations' strongest Bragg peak is over half a perfect crystal's. Glassy ones have 0.15 to 0.4 of it, and some lie between.", "The hybrid's gaps of these glasses can miss those of real films by about 2 eV either way. Silica's is 9.9 eV against a measured 8.9 (Afanas'ev and Stesmans, 2000)."], "quench_ps": 14.1, "partly_crystallised": false, "density_g_cm3": 2.855, "optical_permittivity_zz": 3.296, "gap_ev": {"r2scan": 2.674, "hse06": 3.487, "dielectric_dependent_pbe0": 4.642, "dielectric_dependent_pbe0_with_vibrations": 4.475}, "cations": {"Al": {"anions_around": 3.944, "median_bond_angstrom": 1.807}, "Ca": {"anions_around": 5.5, "median_bond_angstrom": 2.406}}, "largest_force_left_ev_angstrom": 0.043, "structure_from_learned_potential": {"lattice_angstrom": [[12.018, 0.0, 0.0], [0.0, 12.018, 0.0], [0.0, 0.0, 12.018]], "sites_fractional": [["Ca", 0.7805, 0.0467, 0.8041], ["O", 0.6018, 0.0154, 0.5322], ["N", 0.7115, 0.6525, 0.2401], ["Al", 0.2593, 0.8815, 0.396], ["N", 0.3143, 0.1792, 0.325], ["Al", 0.6769, 0.9463, 0.0123], ["Ca", 0.1218, 0.8253, 0.1631], ["Ca", 0.1802, 0.5546, 0.7674], ["N", 0.8146, 0.4565, 0.1061], ["O", 0.7978, 0.1035, 0.6202], ["O", 0.0216, 0.1572, 0.5403], ["N", 0.9621, 0.7976, 0.2903], ["O", 0.0707, 0.1909, 0.2776], ["N", 0.779, 0.8514, 0.0868], ["O", 0.3273, 0.1374, 0.0701], ["O", 0.591, 0.417, 0.1562], ["O", 0.7365, 0.9051, 0.3225], ["Al", 0.8494, 0.6448, 0.5888], ["Ca", 0.2208, 0.3008, 0.0226], ["Al", 0.1001, 0.3342, 0.2912], ["Al", 0.0464, 0.0478, 0.8468], ["Al", 0.2247, 0.0354, 0.0471], ["O", 0.6346, 0.3831, 0.7584], ["Ca", 0.4661, 0.3134, 0.6234], ["Al", 0.4849, 0.6175, 0.6935], ["Al", 0.934, 0.4381, 0.0065], ["Ca", 0.6206, 0.3102, 0.3316], ["Ca", 0.4373, 0.4777, 0.2749], ["Al", 0.5609, 0.1161, 0.0696], ["O", 0.569, 0.8163, 0.1817], ["Ca", 0.9857, 0.8138, 0.7162], ["Al", 0.9128, 0.264, 0.8777], ["Al", 0.008, 0.7879, 0.4345], ["Al", 0.1044, 0.5118, 0.1641], ["N", 0.5599, 0.2445, 0.9732], ["N", 0.902, 0.4136, 0.8621], ["Ca", 0.9091, 0.6401, 0.1952], ["N", 0.9934, 0.4478, 0.2807], ["Al", 0.2802, 0.2764, 0.4436], ["O", 0.1062, 0.7077, 0.8325], ["O", 0.4311, 0.7254, 0.6085], ["O", 0.8302, 0.5386, 0.6851], ["Al", 0.6429, 0.7933, 0.3033], ["N", 0.9875, 0.174, 0.778], ["Al", 0.8692, 0.3865, 0.2282], ["Ca", 0.1615, 0.0556, 0.5924], ["N", 0.6725, 0.8877, 0.8602], ["Ca", 0.4338, 0.1234, 0.8579], ["Al", 0.6548, 0.1361, 0.5977], ["Al", 0.3727, 0.4338, 0.8488], ["O", 0.5955, 0.1517, 0.7361], ["N", 0.1708, 0.7633, 0.4353], ["O", 0.3937, 0.8881, 0.4568], ["Ca", 0.4983, 0.8952, 0.6325], ["Al", 0.5154, 0.8836, 0.8876], ["Al", 0.2555, 0.6871, 0.3215], ["O", 0.1761, 0.6258, 0.2187], ["Al", 0.1895, 0.1022, 0.293], ["Al", 0.8551, 0.8846, 0.2287], ["N", 0.9971, 0.6676, 0.5477], ["O", 0.9996, 0.7812, 0.0378], ["O", 0.8739, 0.3323, 0.6151], ["O", 0.1748, 0.3843, 0.1754], ["Ca", 0.257, 0.8345, 0.8436], ["Al", 0.8823, 0.8386, 0.9691], ["O", 0.6145, 0.2486, 0.5138], ["O", 0.1281, 0.104, 0.96], ["N", 0.602, 0.7417, 0.4361], ["Ca", 0.1765, 0.2957, 0.7207], ["Al", 0.5209, 0.6296, 0.9198], ["Al", 0.636, 0.2609, 0.8334], ["Ca", 0.4693, 0.0632, 0.3964], ["O", 0.6027, 0.4798, 0.3832], ["O", 0.2509, 0.8992, 0.0132], ["O", 0.2908, 0.8229, 0.2625], ["Ca", 0.9788, 0.0485, 0.3997], ["Ca", 0.7355, 0.5235, 0.8552], ["O", 0.9503, 0.2807, 0.0268], ["O", 0.124, 0.9602, 0.7567], ["Al", 0.5034, 0.3671, 0.0473], ["O", 0.1561, 0.0208, 0.1755], ["Al", 0.3914, 0.2012, 0.1942], ["O", 0.7718, 0.2176, 0.8783], ["O", 0.2287, 0.4116, 0.8757], ["Ca", 0.7578, 0.8943, 0.5149], ["Ca", 0.7424, 0.2718, 0.0616], ["O", 0.7849, 0.5793, 0.476], ["O", 0.7117, 0.0809, 0.0685], ["Ca", 0.4077, 0.85, 0.107], ["N", 0.032, 0.5495, 0.0358], ["Al", 0.7283, 0.7544, 0.7947], ["O", 0.7914, 0.7694, 0.6533], ["N", 0.5352, 0.1482, 0.2208], ["Al", 0.6719, 0.7365, 0.1071], ["O", 0.0635, 0.4368, 0.6756], ["O", 0.4471, 0.7594, 0.94], ["Al", 0.4533, 0.7374, 0.4619], ["Ca", 0.0039, 0.4365, 0.493], ["O", 0.4821, 0.5049, 0.5976], ["N", 0.3753, 0.6249, 0.3885], ["O", 0.1778, 0.0034, 0.4047], ["O", 0.4646, 0.478, 0.9569], ["N", 0.8652, 0.7205, 0.8705], ["O", 0.896, 0.0249, 0.2307], ["O", 0.3783, 0.57, 0.7882], ["O", 0.3868, 0.2993, 0.7891], ["Al", 0.9199, 0.1919, 0.6357], ["Al", 0.6834, 0.5303, 0.1333], ["O", 0.3782, 0.3865, 0.4437], ["Al", 0.3662, 0.5224, 0.5051], ["Al", 0.924, 0.4317, 0.7175], ["O", 0.2859, 0.209, 0.5761], ["Al", 0.145, 0.6553, 0.5338], ["O", 0.956, 0.9008, 0.516], ["N", 0.6358, 0.6201, 0.0205], ["N", 0.5229, 0.9839, 0.0042], ["Ca", 0.7242, 0.0846, 0.2554], ["O", 0.9295, 0.9664, 0.8996], ["O", 0.3896, 0.3376, 0.1353], ["Ca", 0.6936, 0.4339, 0.5836], ["N", 0.6019, 0.6564, 0.7839], ["Ca", 0.9947, 0.1185, 0.1136], ["Al", 0.0055, 0.6701, 0.9378], ["O", 0.1543, 0.3484, 0.4243], ["O", 0.792, 0.2684, 0.2599], ["Al", 0.6722, 0.6064, 0.3884], ["O", 0.2381, 0.556, 0.5762], ["O", 0.4182, 0.9396, 0.7895]]}, "structure_after_r2scan": {"lattice_angstrom": [[12.127, -0.14, -0.087], [-0.14, 11.953, -0.036], [-0.087, -0.036, 11.964]], "sites_fractional": [["Ca", 0.7814, 0.0439, 0.8039], ["O", 0.6007, 0.0143, 0.5289], ["N", 0.7137, 0.6539, 0.2418], ["Al", 0.2601, 0.8843, 0.3978], ["N", 0.3189, 0.1759, 0.3221], ["Al", 0.6774, 0.9469, 0.0128], ["Ca", 0.1229, 0.8257, 0.1667], ["Ca", 0.1765, 0.5523, 0.7679], ["N", 0.8177, 0.4562, 0.1098], ["O", 0.7924, 0.0982, 0.6184], ["O", 0.008, 0.1781, 0.5314], ["N", 0.9621, 0.8078, 0.2976], ["O", 0.0766, 0.191, 0.2677], ["N", 0.7792, 0.8532, 0.0875], ["O", 0.331, 0.1339, 0.0679], ["O", 0.5946, 0.416, 0.1567], ["O", 0.7381, 0.9067, 0.3241], ["Al", 0.8515, 0.6472, 0.5877], ["Ca", 0.2279, 0.2997, 0.0231], ["Al", 0.109, 0.3356, 0.2828], ["Al", 0.0446, 0.049, 0.8478], ["Al", 0.2251, 0.0338, 0.0434], ["O", 0.6336, 0.3822, 0.7582], ["Ca", 0.4664, 0.3144, 0.6253], ["Al", 0.4826, 0.6193, 0.6948], ["Al", 0.9336, 0.4387, 0.0078], ["Ca", 0.6223, 0.3106, 0.3319], ["Ca", 0.4372, 0.4747, 0.2782], ["Al", 0.5634, 0.1158, 0.0692], ["O", 0.5712, 0.8125, 0.1782], ["Ca", 0.9863, 0.8113, 0.7187], ["Al", 0.9099, 0.2639, 0.8765], ["Al", 0.0147, 0.7998, 0.4414], ["Al", 0.1052, 0.5155, 0.1622], ["N", 0.5617, 0.244, 0.9722], ["N", 0.9016, 0.4143, 0.862], ["Ca", 0.9132, 0.6387, 0.2112], ["N", 0.0009, 0.4444, 0.2784], ["Al", 0.2831, 0.2693, 0.4437], ["O", 0.1039, 0.7061, 0.8343], ["O", 0.4333, 0.7277, 0.6088], ["O", 0.8328, 0.5415, 0.6851], ["Al", 0.6432, 0.7935, 0.3025], ["N", 0.981, 0.1703, 0.7762], ["Al", 0.8743, 0.3837, 0.2292], ["Ca", 0.1334, 0.0489, 0.5885], ["N", 0.6718, 0.888, 0.8608], ["Ca", 0.4324, 0.1207, 0.8592], ["Al", 0.6517, 0.1361, 0.5969], ["Al", 0.3709, 0.4353, 0.8481], ["O", 0.5914, 0.1497, 0.7339], ["N", 0.1725, 0.7633, 0.4363], ["O", 0.3944, 0.8897, 0.4581], ["Ca", 0.4917, 0.9022, 0.6323], ["Al", 0.5158, 0.8808, 0.8875], ["Al", 0.2566, 0.6894, 0.3226], ["O", 0.1706, 0.6334, 0.2199], ["Al", 0.1919, 0.1008, 0.2874], ["Al", 0.8542, 0.8871, 0.2297], ["N", 0.9969, 0.6811, 0.5533], ["O", 0.9996, 0.786, 0.0399], ["O", 0.8624, 0.3295, 0.6205], ["O", 0.1824, 0.3934, 0.1709], ["Ca", 0.2543, 0.8337, 0.8422], ["Al", 0.8822, 0.8405, 0.9728], ["O", 0.6114, 0.2486, 0.5139], ["O", 0.1329, 0.1078, 0.9559], ["N", 0.6007, 0.7426, 0.4346], ["Ca", 0.18, 0.2905, 0.724], ["Al", 0.5265, 0.628, 0.9213], ["Al", 0.6354, 0.2592, 0.8322], ["Ca", 0.4715, 0.0625, 0.3952], ["O", 0.5992, 0.4803, 0.3844], ["O", 0.2523, 0.8977, 0.0111], ["O", 0.2935, 0.8264, 0.264], ["Ca", 0.9808, 0.0546, 0.3891], ["Ca", 0.7382, 0.5253, 0.8556], ["O", 0.9455, 0.279, 0.0271], ["O", 0.1188, 0.9607, 0.7584], ["Al", 0.5062, 0.3671, 0.0461], ["O", 0.1547, 0.0192, 0.1696], ["Al", 0.3956, 0.1984, 0.1924], ["O", 0.7698, 0.2157, 0.8758], ["O", 0.2286, 0.4104, 0.8755], ["Ca", 0.756, 0.8981, 0.5169], ["Ca", 0.7436, 0.2721, 0.0609], ["O", 0.7815, 0.583, 0.4765], ["O", 0.7121, 0.083, 0.0701], ["Ca", 0.4095, 0.8527, 0.1068], ["N", 0.0297, 0.5536, 0.0371], ["Al", 0.7283, 0.7559, 0.7939], ["O", 0.7931, 0.7725, 0.6526], ["N", 0.5375, 0.1475, 0.2202], ["Al", 0.6752, 0.735, 0.1068], ["O", 0.0606, 0.4279, 0.6735], ["O", 0.4524, 0.7554, 0.9436], ["Al", 0.4536, 0.738, 0.4618], ["Ca", 0.0065, 0.3816, 0.4952], ["O", 0.4772, 0.5057, 0.5994], ["N", 0.3733, 0.6232, 0.3885], ["O", 0.1761, 0.004, 0.4006], ["O", 0.4658, 0.4779, 0.9563], ["N", 0.8643, 0.723, 0.8716], ["O", 0.8936, 0.0293, 0.2272], ["O", 0.3744, 0.5703, 0.7864], ["O", 0.3832, 0.2988, 0.7897], ["Al", 0.9105, 0.191, 0.6361], ["Al", 0.6883, 0.5294, 0.1355], ["O", 0.3787, 0.3831, 0.4477], ["Al", 0.3614, 0.521, 0.5063], ["Al", 0.9224, 0.4332, 0.7162], ["O", 0.2773, 0.2032, 0.5764], ["Al", 0.1384, 0.6505, 0.5294], ["O", 0.9783, 0.9192, 0.5241], ["N", 0.643, 0.616, 0.0195], ["N", 0.525, 0.983, 0.0036], ["Ca", 0.7246, 0.086, 0.2572], ["O", 0.9294, 0.9735, 0.9109], ["O", 0.3939, 0.3353, 0.134], ["Ca", 0.6912, 0.4372, 0.5846], ["N", 0.6029, 0.655, 0.7843], ["Ca", 0.9933, 0.1121, 0.1034], ["Al", 0.0036, 0.6733, 0.94], ["O", 0.1628, 0.3419, 0.417], ["O", 0.7931, 0.2698, 0.2668], ["Al", 0.6698, 0.608, 0.3889], ["O", 0.2331, 0.5548, 0.5734], ["O", 0.4161, 0.9363, 0.7924]]}, "run_times": ["r²SCAN and HSE06 on the channel's crystal in our DFT code (8 atoms): 26 s on 16 vCPUs (Intel Xeon).", "melt and quench of the insulator on the channel with PET-MAD, 10 runs (240 atoms): 596 to 2,521 s each on 16 vCPUs (AMD EPYC, Intel Xeon).", "r²SCAN relaxation of the stack in our DFT code, 10 runs (240 atoms): 106 to 427 s each on 16 vCPUs (AMD EPYC, Intel Xeon).", "melt, quench and vibrations of the glass with PET-MAD, on its energy's gradient, 6 runs (128 atoms): 3,651 to 4,093 s each on 4 vCPUs (AMD EPYC).", "r²SCAN relaxation of the glass in our DFT code, 6 runs (128 atoms): 121 to 482 s each on 16 vCPUs (AMD EPYC, Intel Xeon).", "levels of the glass in our DFT code, once with HSE06 and twice with dielectric-dependent PBE0, 6 runs (128 atoms): 269 to 645 s each on 16 vCPUs (AMD EPYC, Intel Xeon)."]}